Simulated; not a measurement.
{"formula": "KAlSi3O8", "space_group": "P-1", "property": "elastic stiffness", "method": {"name": "r²SCAN, from the stresses under strains of about 1% with the atoms relaxed, at 0 K", "program": "dft", "known_error": "In our tests of r²SCAN on semiconductors and insulators without moments, the bulk modulus was typically 6% from the measured one (167 crystals), and the shear modulus 4%, mostly too high (57)."}, "notes": ["The constants are the independent ones, in Voigt's notation, with x along a and y in the plane of a and b.", "The first three moduli are a polycrystal's, as Hill's means of Reuss's and Voigt's bounds, and they give the sound speeds and the Debye temperature. The hydrostatic bulk modulus is a single crystal's, in the limit of zero pressure. The minimum conductivity is Cahill's estimate of what vibrations alone would carry in the same solid fully disordered, at high temperature, and isn't the crystal's.", "An elastically stable crystal can still have unstable vibrations.", "The remaining notes are on the crystal's structure and ground state.", "The gap in r²SCAN is typically 20 to 30% too narrow, by our tests."], "caution": "Some of these results are doubtful; see the notes after them.", "structure": {"cell": {"a": 7.244, "b": 7.635, "c": 7.938, "alpha": 113.02, "beta": 104.31, "gamma": 103.66}, "sites": [["K", "2i", 0.135, 0.2891, 0.2728], ["Al", "2i", 0.2171, 0.823, 0.1981], ["Si", "2i", 0.2325, 0.1901, 0.8303], ["Si", "2i", 0.3398, 0.5905, 0.8313], ["Si", "2i", 0.3507, 0.8196, 0.5912], ["O", "2i", 0.0174, 0.144, 0.8558], ["O", "2i", 0.2204, 0.6742, 0.9687], ["O", "2i", 0.241, 0.9744, 0.6901], ["O", "2i", 0.2511, 0.715, 0.3547], ["O", "2i", 0.2703, 0.3421, 0.7342], ["O", "2i", 0.2848, 0.6292, 0.6407], ["O", "2i", 0.4048, 0.069, 0.314], ["O", "2i", 0.4119, 0.3016, 0.0508]], "relaxed_in": "r²SCAN", "starting_structure": "a calculated one from the Materials Project"}, "values": {"bulk_modulus_GPa": 64.4, "shear_modulus_GPa": 30.8, "young_modulus_GPa": 79.7, "poisson_ratio": 0.29, "elastically_stable": true, "elastic_constants_GPa": {"C11": 165, "C12": 20.6, "C13": 30.5, "C22": 156, "C23": 52.3, "C33": 97.4, "C44": 39.2, "C55": 18.3, "C66": 20.6, "C14": -0.4, "C15": 8.5, "C16": -1.1, "C24": -26.3, "C25": -1.5, "C26": -13.5, "C34": -22.2, "C35": -6.8, "C36": 5.4, "C45": 6.3, "C46": -1.9, "C56": -1.9}, "density_g_per_cm3": 2.54, "hydrostatic_bulk_modulus_GPa": 59.3, "bulk_modulus_bounds_GPa": [59.3, 69.4], "shear_modulus_bounds_GPa": [25.0, 36.6], "universal_anisotropy_index": 2.5, "bulk_over_shear_modulus": 2.09, "young_moduli_along_x_y_z_GPa": [148, 107, 66.1], "linear_compressibilities_along_x_y_z_per_TPa": [4.06, 4.64, 8.16], "longitudinal_sound_speed_km_per_s": 6.44, "transverse_sound_speed_km_per_s": 3.48, "mean_sound_speed_km_per_s": 3.88, "debye_temperature_K": 480, "minimum_lattice_thermal_conductivity_W_per_m_K": 1.3}, "measured": ["Measured: Debye temperature 551 K (microcline, from elastic constants).", "Measured on KAlSi3O8 (K-feldspar): Poisson's ratio 0.289.", "Measured on KAlSi3O8 (orthoclase, C2/m): Poisson's ratio 0.29 (natural mineral).", "Measured on KAlSi3O8 (orthoclase, C2/m): Young's modulus 63.6 GPa (isotropic mean value for mineral).", "Measured on KAlSi3O8 (orthoclase, C2/m): Young's modulus 63 GPa.", "Measured: bulk modulus 60 GPa (microcline, single crystal, high-pressure X-ray diffraction).", "Measured: bulk modulus 55 GPa (microcline, ultrasonic).", "Measured: density 2.56 g/cm³ (microcline, single crystal, 298 K).", "Measured: density 2.54 g/cm³ (microcline).", "Measured: density 2.56 g/cm³ (amazonite (feldspar)).", "Measured: longitudinal speed of sound 5.7 km/s (microcline).", "Measured: longitudinal speed of sound 5.7 km/s (microcline, mean value for mineral).", "Measured: shear modulus 28.1 GPa (microcline, 298 K, Voigt-Reuss-Hill average).", "Measured: shear modulus 28.1 GPa (microcline, single crystal, 298 K).", "Measured: shear modulus 27.2 GPa (microcline, literature value used as rock-model input).", "Measured: transverse speed of sound 3260 m/s (microcline, isotropic average, natural mineral)."], "ground_state": {"method": "r²SCAN", "program": "dft", "energy_above_hull_meV_per_atom": 0, "magnetic_order": "none"}, "notes_on_the_results": {"notes": ["The crystal is so anisotropic that its polycrystal's shear modulus, and what follows from that, is only a rough guide."]}, "run_times": {"this_property": ["r²SCAN relaxation in a fixed cell for the elastic constants, 13 runs (26 atoms, 4×4×4 k-mesh): from 24 s to 42 s (both of those: 6 steps) on 16 vCPUs, summing to 6.3 min."]}}